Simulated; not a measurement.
{"formula": "Ba5Mg4Ag", "space_group": "P4/mmm", "property": "optical response and colour of a metal", "method": {"name": "r²SCAN", "program": "dft", "known_error": "In our tests on 21 metals, its reflectance near 633 nm missed the measured one by 4 percentage points in the median, but by 19 to 28 in copper, TiN and AuAl₂, and in an earlier test by 38 in VN."}, "notes": ["The spectrum is that of independent particles, without local fields or spin–orbit coupling. The free electrons' damping isn't calculated, but taken as 0.1 eV. The transitions between bands are smeared by 0.1 eV, and their lifetimes, which would smooth peaks and dips, are left out.", "A reflectance is a flat surface's at normal incidence, and the colour is that of its mirror reflection in daylight. They and ε are means over polarisations. The film is free-standing and has that mean ε, and the sunlight is AM1.5G. The sphere is far smaller than the wavelength, and a value for a range is a mean over photon energy. The dip is the lowest clear local minimum from 390 to 750 nm, and its place is only rough.", "The lowest plasmon is taken as the first energy at which ε₁ rises through zero with an ε₂ under 2, or under 5 if that zero is sharp. The strongest peak of energy loss can lie far higher. Over 8 eV ε₁ often grazes zero, so the plasmon can be many eV wide, and another zero could have counted. Its energy hasn't been tested against measurement."], "values": {"unscreened_plasma_energy_of_free_electrons_eV": 3.58, "least_unscreened_plasma_energy_over_polarisations_eV": 3.19, "polarisation_of_plasmon_and_onset": "across c", "lowest_plasmon_eV": 8.47, "interband_onset_eV": null, "reflectance_percent": {"450 nm": 51, "550 nm": 50, "633 nm": 43, "650 nm": 42}, "permittivity_at_633_nm": {"ε1": 0.79, "ε2": 11}, "dip_in_reflectance": {"wavelength_nm": 740, "reflectance_percent": 40}, "interband_ε2": {"0.5 eV": 40, "0.75 eV": 30, "1 eV": 17, "1.25 eV": 9.0, "1.5 eV": 7.2, "2 eV": 12, "3 eV": 7.6, "5 eV": 2.7}, "colour_CIELAB": {"L*": 76, "a*": -6, "b*": -3, "C*": 6}, "sunlight_absorbed_by_an_opaque_piece_percent": 43, "daylight_through_a_10_nm_film_percent": 34, "width_of_hyperbolic_range_eV": 0.0, "absorption_of_a_small_sphere_in_water_um2_per_um3": {"400 to 700 nm": 27, "700 to 1350 nm": 12}, "mean_interband_ε2_from_800_to_2500_nm": 19}, "structure": {"cell": {"a": 4.284, "c": 21.941}, "sites": [["Ba", "1a", 0, 0, 0], ["Ba", "2g", 0, 0, 0.2046], ["Ba", "2g", 0, 0, 0.4107], ["Mg", "2h", 0.5, 0.5, 0.1033], ["Mg", "2h", 0.5, 0.5, 0.3061], ["Ag", "1d", 0.5, 0.5, 0.5]], "relaxed_in": "r²SCAN", "starting_structure": "a calculated one from the Alexandria database"}, "ground_state": {"method": "r²SCAN", "program": "dft", "energy_above_hull_meV_per_atom": 32, "magnetic_order": "none"}, "notes_on_the_results": {"notes": ["The free electrons' plasma energy is 3.58 eV (3.8 across c and 3.2 along c). The plasmon is given for light polarised across c, where the crystal conducts best. That polarisation's ε₁ first rises through zero at 1.67 eV, but with an ε₂ of 8.6 that is too damped to count as a plasmon. The lowest zero that is sharp, or has little loss, is the plasmon at 8.47 eV.", "Up to 8 eV, the mean ε₂ of the transitions between bands has a local peak of 13 at 2.2 eV. For light polarised across c, the ε₂ of the transitions between bands is already over 1 at 0.3 eV, the lowest energy that is looked at, so no onset is given. A clear window, in which it stays under 1 just above the plasmon, is looked for only where the plasmon lies under 5 eV.", "Between 0.5 and 5 eV, a small sphere of it in water absorbs with its most prominent peak at 3.84 eV, where its cross-section for each volume is 139 μm² per μm³ and ε is −2.9 + 2.8i. The sphere's plasmon needs ε₁ near −3.5 and a small ε₂.", "From 1.67 eV to 1.73 eV, ε₁ is negative for one polarisation and positive for another. But to count as hyperbolic it has to be larger in size than ε₂ in both, and no such range is 0.05 eV wide. Within that stretch it comes nearest at 1.70 eV, where ε is 0.39 + 9.0i across c and −0.34 + 8.8i along c."]}, "run_times": {"this_property": ["r²SCAN single point with independent-particle optics (10 atoms, 144 k-points, 36-point k-mesh for the optics, 188 bands, k·p interpolation between the k-points): 89 s on 4 vCPUs (AMD EPYC)."]}}